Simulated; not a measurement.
{"film": "amorphous In–Ga–Zn oxide (In:Ga:Zn = 1:1:4)", "defect": "a proton", "series": "Protons in whole cells of amorphous In–Ga–Zn oxides, from film to film", "method": "Plane-wave PAW DFT in our DFT code, at the one k-point (¼, ¼, ¼) and at the film's own fixed lattice. r²SCAN found the structures, with the middle of a smooth cutoff at 330 eV in the searches and then at 540 eV. HSE06, DD-PBE0 and HISS are single points at those structures, at 510 eV. DD-PBE0 has 1/ε∞ = 0.272 of exact exchange, by the film's calculated ε∞, and HISS is a double range-separated hybrid. An even number of electrons was relaxed without spin, and then tested for a lower magnetic state in r²SCAN, but not in the hybrids. \"HSE06, relaxed\" has each structure converged again in HSE06. The search alone was at the k-point (½, ½, ½). A site is named by the metals about its O in the perfect film. The proton was relaxed from three starts on every O, and from more on the lower ones, with no anneal of the film. The hydride was relaxed in holes throughout the cell, and again about the lowest. A minimum or a hop wasn't kept if its atoms that move over 0.5 Å are 20 or more, and form a chain across the cell, and so join their own images. A glass can relax for good when it's disturbed. So at low or limiting minima the defect was undone and the film relaxed, and any gain of over 0.05 eV was added back there, and at each minimum that is nearer to that film than to the first. That test can miss a gain, so a low site may still owe some of its depth to one. It can also find a gain that a form hadn't taken, which puts that form too high. At −1, H was also searched throughout the cell as a hydroxyl beside two electrons that metals trap, mostly by drawing two metals together as the O between them made way. That search was at (¼, ¼, ¼), and passed over any form whose undoing left the glass itself lower. Each such form has its own correction for images. It had no hops, so how fast it arises is unknown. The table's energies are r²SCAN single points at 540 eV on the search's structures. An O's lowest minimum may also be one that the search for hops came upon, and the low sites were searched hardest. The cell's lowest were relaxed again at 540 eV. A linear fit of ours, of the hybrids' energies to interatomic distances, then picked any further minima of charge +1 that a hybrid might put under the lowest, and up to three of those were converged too. One was passed over if it lay in another relaxed film, or if its own or a neighbour's undoing showed a gain in r²SCAN, or by that fit one of over half its depth in a hybrid. No value is the fit's. A formation energy has the Fermi level at the same method's conduction edge, with the atoms at rest, counts O from ½O₂ and H from ½H₂, and has Kumagai and Oba's correction for a charge's images, as the mean over the cell's converged structures at that charge. The level is the Fermi level at which the lowest forms that were found at the two charges tie, wherever they lie in the cell. It's counted from that edge, so one in the gap is negative. Lengths, charges and harmonic wavenumbers are r²SCAN's. In, Ga and Zn count as bonded to O within 2.65, 2.35 and 2.5 Å, and to H within 2.45, 2.2 and 2.25. A bond to O is broken or made if it passes that by 0.15 Å on both sides.", "film's_making": "The film is modelled by 6 cubic, periodic and stoichiometric cells of 156 atoms, with no surface and no hydrogen of their own. A learned potential cooled each from a melt, at 10 K/ps from 1,900 to 700 K, at no pressure. 2 more of this film's cells were dropped for beginning to crystallise. r²SCAN relaxed the cells to zero pressure, though a cube keeps a shear stress of about 1 GPa, and aged them: it put a vacancy (neutral, and +2) or a proton at each O, or a hydride beside each metal atom, relaxed, undid that and relaxed again, and kept any form that was over 0.04 eV lower with no O–O or metal–metal bond. A wider search can still find lower ones. A sputtered or ALD film isn't made so, and its structure may differ.", "known_errors": "In six cells of different compositions, r²SCAN's search for the proton went on with more starts at every O and about 70% more hops, which lowered the lowest site in one, by 0.06 eV. An anneal by a learned potential, of 32 ps at up to 900 K, then led to a deeper site in two, by 0.12 and 0.18 eV (9 and 15% of the long-range barrier), or in all six, by up to 0.5, if changes that span the cell count. None of those cells was of lowered density. Some of a site's depth in a hybrid may be a gain of the film's that r²SCAN lacks. The remaining tests were of defects at single sites in such films. Forms in five compositions were relaxed again in cells eight times as large, in r²SCAN at the lower cutoff and with no new search. Some bare vacancies then gave their electrons to the band, and fell by 0.4 to 1.5 eV (30% of r²SCAN's gap or more), so the small cell can hold forms that a film wouldn't. They were all three neutral ones whose filled level lay within 0.3 eV of the conduction edge, three of 13 from there to 0.7, and seven of nine at +1 within 0.6, but none of 13 deeper forms. With electrons kept at the defect, 39 levels moved by 0.05 eV (root mean square; 4% of that gap), and 81 formation energies by 0.06, but 20 others, in which more than five atoms move over 0.5 Å, by 0.18 (15%). At the same structures, 16 r²SCAN levels differed in VASP by 0.04 eV, and 40 formation energies by 0.07 (root mean squares; 3 and 5% of the gap). From each method's conduction edge, 29 levels lay on average 0.57 eV higher in r²SCAN than in the RPA with G₀W₀'s edge, and 0.40 higher in HSE06 (19 and 14% of G₀W₀'s gap). DD-PBE0's and HISS's differed from the RPA's by 2 and 5% of it (root mean squares), though their gaps are 17% wider. Those tests were made before the hydroxyl was searched at −1. With about twice the starts its energy stayed within 0.05 eV at 17 of 24 sites, fell at six, by up to 0.3 eV (about 25% of r²SCAN's gap), and rose at one, by 0.4. A site then also starts from the whole cell's other minima, which lowered about one in eight, by a median of 0.3 eV and up to 1.2. Others may be missed by as much. In cells eight times as large, 20 forms with two electrons trapped beside one H were relaxed again too. Five of the nine whose filled level lay over r²SCAN's conduction edge or within 0.3 eV of it gave them to the band, but none of 11 deeper ones. With their electrons kept, their levels moved by 0.05 eV (root mean square; 3% of r²SCAN's gap). With the hydroxyl, 13 r²SCAN levels differed in VASP by 0.02 eV (2% of the gap), and 11 lay on average 0.57 eV over the RPA's, HSE06's 0.36 over, DD-PBE0's 0.04 under and HISS's 0.06 over (19, 12, 1 and 2% of G₀W₀'s gap). The correction for images puts its whole charge at the H, which by a model of two point charges lowers its level by about 0.02 eV.", "lab_check": "We found no measured thermodynamic level or formation energy of this defect in an amorphous film, so those and their trends with composition are unchecked. r²SCAN and HSE06 make H a shallow donor in crystalline ZnO, In₂O₃ and β-Ga₂O₃, as H or muonium is observed to be, while DD-PBE0 and HISS put its (+1/−1) level 0.3 eV under β-Ga₂O₃'s conduction edge. In dense amorphous InGaZnO₄ each method makes the lowest H⁺ stabler than the lowest H⁻ up to the conduction edge, in all eight cells, and in HSE06 no neutral atom was stable at any of 58 sites, as measured carriers and muons imply. A hydroxyl beside two trapped electrons, which was searched after that check, is stabler than the cell's lowest H⁺ at the edge in one of them in DD-PBE0 and HISS, and in none in r²SCAN or HSE06. With no bar set, H⁻'s filled level there (at the 50 or so sites where it stood out from the valence band) was on average 27% shallower in HSE06 than a measured state that grows with H but may be OH's, and 3 to 6% deeper in HISS and DD-PBE0. Five of hydrogen's harmonic wavenumbers in crystalline ZnO and In₂O₃ were 5.3% from measured ones in r²SCAN (root mean square, with the stretches' anharmonicity taken out), which just misses our bar of 5%. HSE06's gap of amorphous InGaZnO₄ is 21% under measured ones, and DD-PBE0's and HISS's are 8 to 9% over.", "cell": {"name": "cell 4", "atoms": "In12 Ga12 Zn48 O84", "side_Å": 12.52, "film's_density_g/cm³": 5.7, "defects_per_cm³": "5e+20"}, "table_in_r²SCAN": {"columns": "the O and its metals; and at its lowest minimum, H's distances to that O and to the next in Å, the furthest move of an atom of the film in Å, and the energy. Energies are in eV, over the table's lowest.", "rows": ["72 GaZn3 0.990 1.89 0.9 0.96", "73 InZn3 0.987 1.91 0.6 0.78", "74 GaZn2 0.985 1.72 1.1 0.46", "75 Ga2Zn 1.029 1.60 0.7 0.49", "76 In2GaZn 0.974 1.94 0.7 1.17", "77 InZn2 0.980 2.08 0.6 0.18", "78 GaZn3 1.025 1.62 0.6 1.26", "79 InGaZn2 1.009 1.70 1.0 0.80", "80 InZn3 0.999 1.68 1.1 0.38", "81 Zn4 0.999 1.73 0.6 0.23", "82 In3Zn 0.970 2.12 0.3 0.84", "83 InGaZn 0.987 1.86 0.6 0.68", "84 InGaZn 0.981 1.89 0.7 0.07", "85 InGaZn 0.997 1.89 0.6 0.71", "86 InZn3 0.989 1.83 0.6 0.28", "87 Zn3 0.990 1.79 0.5 0.18", "88 InGa2 0.975 2.13 0.6 0.41", "89 In2Zn2 0.971 2.06 0.6 0.41", "90 In2GaZn 1.025 1.62 0.6 0.90", "91 Zn4 0.974 2.17 1.3 0.62", "92 Ga2Zn2 0.969 2.52 1.2 1.59", "93 GaZn3 0.985 1.77 0.9 0.74", "94 GaZn3 0.981 1.94 1.2 0.28", "95 GaZn2 1.005 1.71 0.3 0.10", "96 InGaZn2 0.987 1.72 0.6 0.61", "97 In2GaZn 0.971 1.86 1.0 0.51", "98 GaZn3 0.990 1.76 0.8 1.31", "99 Zn4 0.973 2.09 1.6 0.02", "100 GaZn3 0.968 2.69 1.0 0.59", "101 Zn4 0.979 1.92 1.3 0.51", "102 InGaZn 1.024 1.57 0.3 0.28", "103 InZn3 0.975 2.46 0.7 0.76", "104 InZn3 0.978 2.00 0.8 1.08", "105 Zn4 1.009 1.56 1.0 0.30", "106 InZn3 0.988 1.76 0.7 0.24", "107 Zn4 0.997 1.80 1.0 0.26", "108 Zn4 0.993 1.67 1.1 0.03", "109 GaZn3 1.013 1.60 1.2 0.57", "110 InZn3 0.983 1.77 0.5 0.41", "111 In2GaZn 0.980 2.04 0.5 1.28", "112 Zn4 0.970 2.17 0.9 0.35", "113 In2Zn2 0.972 2.44 0.6 0.22", "114 InZn3 1.006 1.66 1.1 0.73", "115 GaZn2 1.014 1.67 0.3 0.21", "117 Zn4 1.020 1.59 0.4 0.38", "118 GaZn2 0.986 2.09 0.4 0.41", "119 Ga2Zn2 0.999 1.72 0.6 0.96", "120 In2Zn2 1.000 1.82 0.4 1.21", "121 GaZn3 1.003 1.63 1.1 0.65", "122 InZn3 0.969 2.34 1.0 0.47", "123 InGaZn 0.986 2.03 0.4 0.30", "124 GaZn2 0.967 2.69 0.2 0.62", "125 InZn3 1.018 1.61 1.6 0.54", "126 InGaZn2 0.974 2.40 0.8 1.48", "127 In2Zn 0.974 2.79 0.6 0.29", "128 InZn3 0.968 2.54 1.0 0.00", "129 Zn4 0.983 2.13 1.2 0.51", "130 InZn2 0.974 2.29 0.7 0.22", "131 GaZn2 0.994 1.64 1.4 0.23", "132 In3Zn 0.981 1.82 0.6 1.05", "133 Zn4 0.978 2.27 0.9 0.11", "134 InGaZn2 0.983 1.91 0.8 1.05", "135 InGaZn2 0.988 1.89 1.0 0.30", "136 InZn3 0.975 2.02 0.8 0.67", "137 InZn3 1.004 1.59 0.9 0.79", "138 Ga2Zn2 1.014 1.74 0.7 1.02", "139 InZn3 1.007 1.55 0.8 0.58", "140 GaZn2 1.021 1.59 0.3 0.28", "141 In3Zn 0.967 2.57 0.7 0.78", "142 InGaZn 0.975 2.17 0.3 0.34", "143 In2GaZn 0.986 1.77 1.0 0.25", "144 GaZn2 0.972 2.52 0.2 0.54", "145 InGaZn2 1.012 1.59 1.6 0.58", "146 In3Zn 0.989 2.02 0.4 1.10", "147 GaZn3 1.036 1.53 0.9 0.96", "148 InZn3 1.006 1.59 1.1 0.15", "149 In2Zn2 1.001 1.65 1.0 0.85", "150 InZn3 0.996 1.77 0.7 0.47", "151 In2Zn 0.980 2.00 0.7 0.53", "152 InGaZn 0.978 2.13 0.2 0.43", "153 GaZn2 0.970 2.48 1.1 0.41", "154 Zn4 0.978 2.07 1.1 0.58", "155 GaZn3 0.974 2.06 0.6 0.93"], "mean_eV": 0.58, "standard_deviation_eV": 0.36, "mean_by_metals_eV": {"Zn4": "0.33 at 12 sites", "GaZn2": "0.36 at 9 sites", "InGaZn": "0.40 at 7 sites", "InZn3": "0.52 at 16 sites", "In2Zn2": "0.67 at 4 sites", "InGaZn2": "0.80 at 6 sites", "In2GaZn": "0.82 at 5 sites", "GaZn3": "0.82 at 10 sites", "In3Zn": "0.94 at 4 sites", "Ga2Zn2": "1.19 at 3 sites"}}, "O_on_which_no_minimum_was_kept": {"InGaZn2": 1}, "cell's_gap_eV": {"r²SCAN": 1.25, "HSE06": 2.41, "DD-PBE0": 3.32, "HISS": 3.31, "HSE06, relaxed": 2.46}, "lowest_at_charge_+1": [{"site": "O 128 (InZn3)", "its_metals_in_the_perfect_film_(and_how_many_O_each_has)": "Zn at 1.99 Å (4 O), Zn at 2.01 Å (4 O), Zn at 2.15 Å (5 O), In at 2.37 Å (5 O)", "hydrogen_is": "a hydroxyl", "hydrogen": [{"nearest_O_Å": 0.968, "next_O_Å": 2.54, "between_those_O_Å": 3.5, "nearest_O's_metals": "Zn at 1.95 Å (4 O), Zn at 1.96 Å (4 O)", "Bader_charge_e": 0.58}], "H's_wavenumbers_cm⁻¹": [3702, 909, 617], "film's_change": {"furthest_move": "O by 0.98 Å", "move_over_0.5_Å": "1 O and 1 In", "bonds_broken": "1 In–O and 1 Zn–O"}, "atoms_within_3.5_Å_xyz": "H 0.00 0.00 0.00; O -0.58 0.67 -0.39; Zn 0.38 2.36 -0.25; Zn -2.30 0.73 0.53; O 1.51 -1.49 1.41; O 1.39 -0.67 -2.07; Zn 1.30 -2.30 -0.95; O -1.34 -1.98 1.97; Zn 2.32 1.01 -1.91; O 2.32 2.23 -0.44; O -1.85 1.33 2.38; Ga 0.24 -2.80 1.78; O 1.40 1.51 2.67; In -0.34 -1.14 -3.23; Zn 1.59 -0.43 3.04", "formation_energy_eV": {"r²SCAN": -0.97, "HSE06": -0.85, "DD-PBE0": -0.49, "HISS": -0.68, "HSE06, relaxed": -0.83}}, {"site": "O 99 (Zn4)", "its_metals_in_the_perfect_film_(and_how_many_O_each_has)": "Zn at 1.96 Å (4 O), Zn at 1.98 Å (4 O), Zn at 2.02 Å (4 O), Zn at 2.07 Å (5 O)", "hydrogen_is": "a hydroxyl", "hydrogen": [{"nearest_O_Å": 0.973, "next_O_Å": 2.1, "between_those_O_Å": 2.86, "nearest_O's_metals": "Zn at 1.99 Å (4 O), Zn at 2.18 Å (6 O), Zn at 2.21 Å (5 O)", "Bader_charge_e": 0.59}], "H's_wavenumbers_cm⁻¹": [3612, 915, 743], "film's_change": {"furthest_move": "Zn by 1.65 Å", "move_over_0.5_Å": "2 Zn", "bonds_broken": "3 Zn–O", "bonds_made": "4 Zn–O"}, "atoms_within_3.5_Å_xyz": "H 0.00 0.00 0.00; O -0.63 -0.13 -0.73; O 0.81 1.68 0.96; O 1.80 -1.31 0.92; Zn 0.12 -0.44 -2.55; Zn -2.06 1.56 -0.64; Zn -1.34 -2.18 -0.76; O -2.17 1.14 1.29; In 0.98 2.39 -1.09; Zn 2.71 0.37 0.75; In 0.45 -2.12 2.24; In -0.73 1.33 2.73; O 2.70 1.06 -1.23; O 0.31 1.52 -3.04; O 0.09 -0.49 3.45", "formation_energy_eV": {"r²SCAN": -0.95, "HSE06": -0.74, "DD-PBE0": -0.36, "HISS": -0.43, "HSE06, relaxed": -0.72}}], "lowest_H⁻_at_charge_−1,_from_161_starts": [{"hydrogen_is": "H on metal", "hydrogen": [{"nearest_O_Å": 2.618, "its_metals": "In at 1.86 Å (5 O), In at 1.91 Å (4 O)", "Bader_charge_e": -0.47}], "H's_wavenumbers_cm⁻¹": [1657, 730, 549], "film's_change": {"furthest_move": "O by 1.83 Å", "move_over_0.5_Å": "3 O, 3 Zn and 1 In", "bonds_broken": "2 In–O and 5 Zn–O", "bonds_made": "3 Zn–O"}, "atoms_within_3.5_Å_xyz": "H 0.00 0.00 0.00; In 1.28 -1.31 -0.31; In -0.60 1.80 0.19; Zn -1.01 -0.91 2.08; O -0.34 -2.39 1.01; O -1.08 1.02 2.17; O 0.49 -1.61 -2.22; O 2.73 0.49 -0.73; O 0.29 2.34 -1.68; O 1.22 2.47 1.21; Ga 1.96 1.64 -2.00; O -2.62 2.01 -0.15; O 2.57 -1.60 1.40; Zn 2.92 1.53 0.90", "formation_energy_eV": {"r²SCAN": 0.35, "HSE06": 0.15, "DD-PBE0": -0.25, "HISS": -0.29, "HSE06, relaxed": 0.13}}, {"hydrogen_is": "H on metal", "hydrogen": [{"nearest_O_Å": 2.694, "its_metals": "Zn at 1.62 Å (3 O), Zn at 1.70 Å (4 O)", "Bader_charge_e": -0.41}], "H's_wavenumbers_cm⁻¹": [1660, 1072, 539], "film's_change": {"furthest_move": "Zn by 0.97 Å", "move_over_0.5_Å": "2 Zn", "bonds_broken": "2 Zn–O", "bonds_made": "1 Zn–O"}, "atoms_within_3.5_Å_xyz": "H 0.00 0.00 0.00; Zn -0.91 1.33 -0.17; Zn 1.23 0.04 1.17; O -0.17 -0.17 2.68; O 2.21 -1.53 0.43; O 0.05 -1.39 -2.39; O -2.23 0.53 -1.60; O 2.55 1.28 0.27; O -2.27 1.42 1.22; O 0.04 3.01 -0.48; Ga -3.05 -0.79 -0.56; O -2.59 -1.64 1.05; Zn -1.12 -2.91 0.96", "formation_energy_eV": {"r²SCAN": 0.68, "HSE06": 0.58, "DD-PBE0": 0.2, "HISS": 0.29, "HSE06, relaxed": 0.56}}], "level_(+1/−1)_with_H⁻_alone_at_−1,_from_the_conduction_edge_eV": {"r²SCAN": 0.66, "HSE06": 0.5, "DD-PBE0": 0.12, "HISS": 0.19, "HSE06, relaxed": 0.48}, "methods_agree_on_its_sign": true, "lowest_hydroxyls_beside_two_trapped_electrons_at_charge_−1,_from_405_starts": [{"hydrogen_is": "a hydroxyl", "hydrogen": [{"nearest_O_Å": 0.965, "next_O_Å": 2.67, "between_those_O_Å": 2.84, "nearest_O's_metals": "Zn at 2.05 Å (4 O), Zn at 2.12 Å (5 O), Zn at 2.13 Å (5 O)", "Bader_charge_e": 0.54}], "trapped_electrons": {"of_the_highest_filled_level": "In with 3 O has 7% (and gains 0.62 e), In with 3 O has 7% (and gains 0.59 e)", "closest_of_those_metals": "In–In at 2.77 Å, against 3.44 in the perfect film"}, "H's_wavenumbers_cm⁻¹": [3733, 758, 626], "film's_change": {"furthest_move": "O by 2.84 Å", "move_over_0.5_Å": "5 O, 3 Zn and 2 In", "bonds_broken": "3 In–O and 6 Zn–O", "bonds_made": "5 Zn–O"}, "atoms_within_3.5_Å_xyz": "H 0.00 0.00 0.00; O 0.59 -0.55 0.53; Zn -0.77 -1.12 2.05; Zn 2.27 0.55 0.97; O 1.30 2.18 0.84; In 1.64 0.28 -2.11; O -1.57 0.70 2.10; Zn 1.01 -2.54 -0.13; Zn -0.33 2.12 1.80; O -2.81 -1.14 0.02; O 1.93 -1.69 -1.67; O -0.70 -2.97 1.00; Zn -3.09 0.54 0.93; O 3.25 0.77 -0.75", "formation_energy_eV": {"r²SCAN": -0.52, "HSE06": -0.84, "DD-PBE0": -1.28, "HISS": -1.42, "HSE06, relaxed": -0.86}, "notes": ["The film doesn't go back once this form is undone, but in r²SCAN stays 1.77 eV over where it began, which could hide a gain of its own."]}], "that_level_with_the_lower_of_H⁻_and_a_hydroxyl_beside_two_trapped_electrons_eV": {"r²SCAN": 0.22, "HSE06": 0.0, "DD-PBE0": -0.39, "HISS": -0.37, "HSE06, relaxed": -0.02}, "methods_agree_on_that_one's_sign": false, "notes": ["The defect was undone at 83 minima of charge +1, and the film gained under 0.05 eV at each."], "run_times": ["rough r²SCAN relaxations of a search, in our DFT code, 49 runs (157 atoms): 143 to 450 s each on 8 vCPUs (AMD EPYC, Intel Xeon).", "r²SCAN single points at the search's sites, with the search for lower states, in our DFT code, 4 runs (157 atoms): 48 to 96 s each on one H200.", "rough r²SCAN relaxations of a search, in our DFT code, 22 runs (156 to 157 atoms): 9 to 56 s each on one H200.", "r²SCAN relaxation and single point, in our DFT code, 12 runs (156 to 157 atoms): 12 to 20 s each on one H200.", "single points in HSE06, DD-PBE0, HISS, with the search for lower states, in our DFT code, 24 runs (156 to 157 atoms): 35 to 53 s each on one H200.", "HSE06 relaxation and single point, in our DFT code, 12 runs (156 to 157 atoms): 19 to 31 s each on one H200.", "single points in r²SCAN, HSE06, DD-PBE0, HISS, with the search for lower states, in our DFT code (156 atoms): 97 s on one H200.", "single points in HSE06, with the search for lower states, in our DFT code (156 atoms): 31 s on one H200.", "the whole cell's rough r²SCAN force constants, by finite differences, in our DFT code, 21 runs (157 atoms): 110 to 153 s each on one H200.", "r²SCAN saddle search and single point, in our DFT code, 12 runs (157 atoms): 12 to 21 s each on one H200.", "HSE06 saddle search and single point, in our DFT code, 12 runs (157 atoms): 22 to 37 s each on one H200.", "the molecule H₂ in each method, in our DFT code (2 atoms): 51 s on one H200.", "r²SCAN saddle search and single point, in our DFT code, 5 runs (157 atoms): 184 to 421 s each on 8 vCPUs (AMD EPYC, Intel Xeon).", "single points in HSE06, DD-PBE0, HISS, with the search for lower states, in our DFT code, 6 runs (157 atoms): 37 to 55 s each on one H100.", "HSE06 saddle search and single point, in our DFT code, 5 runs (157 atoms): 24 to 38 s each on one H100.", "the whole cell's rough r²SCAN force constants, by finite differences, in our DFT code, 5 runs (157 atoms): 118 to 162 s each on one H100.", "r²SCAN force constants by finite differences, in our DFT code, 11 runs (157 atoms): 13 to 19 s each on one H200.", "rough r²SCAN relaxations of a search, in our DFT code, 107 runs (156 to 157 atoms): 107 to 2,175 s each on 4 vCPUs (AMD EPYC, Intel Xeon).", "r²SCAN relaxation and single point, in our DFT code, 2 runs (156 to 157 atoms): 459 to 597 s each on 8 vCPUs (Intel Xeon).", "HSE06 relaxation and single point, in our DFT code (157 atoms): 27 s on one H100.", "r²SCAN force constants by finite differences, in our DFT code (157 atoms): 945 s on 8 vCPUs (Intel Xeon)."]}